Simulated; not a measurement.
{"formula": "Ti3Nb2Mo3", "space_group": "Immm", "property": "electric field gradients and quadrupole couplings", "method": {"name": "r²SCAN", "program": "dft", "known_error": "In our tests on 74 crystals, 83 quadrupole couplings of various elements lay typically 10% from the measured ones, and within 25% four times in five, though small ones can be far off."}, "notes": ["The gradients are for atoms at rest. Vzz is the tensor's principal value of largest size. A coupling is the size of eQVzz/h, for the isotope's tabulated quadrupole moment Q (Stone, IAEA, INDC(NDS)-0833, 2021). A site's number counts its element's sites in the structure's order."], "caution": "Some of these results are doubtful; see the notes after them.", "values": {"sites": {"Ti1": {"Vzz_1e21_V_per_m2": 1.61, "asymmetry": 0.92, "isotope": "49Ti", "quadrupole_coupling_size_MHz": 9.62, "highest_NQR_line_MHz": 1.87}, "Ti2": {"Vzz_1e21_V_per_m2": -1.57, "asymmetry": 0.42, "isotope": "49Ti", "quadrupole_coupling_size_MHz": 9.39, "highest_NQR_line_MHz": 1.98}, "Nb": {"Vzz_1e21_V_per_m2": 1.61, "asymmetry": 0.41, "Vzz_axis": "along c", "isotope": "93Nb", "quadrupole_coupling_size_MHz": 12.4, "highest_NQR_line_MHz": 2.04}, "Mo1": {"Vzz_1e21_V_per_m2": 9.05, "asymmetry": 0.77, "isotope": "95Mo", "quadrupole_coupling_size_MHz": 4.82, "highest_NQR_line_MHz": 1.32}, "Mo2": {"Vzz_1e21_V_per_m2": 5.82, "asymmetry": 0.52, "isotope": "95Mo", "quadrupole_coupling_size_MHz": 3.1, "highest_NQR_line_MHz": 0.887}}}, "structure": {"cell": {"a": 3.242, "b": 4.705, "c": 17.254}, "sites": [["Ti", "2a", 0, 0, 0], ["Ti", "4j", 0.5, 0, 0.3821], ["Nb", "4i", 0, 0, 0.243], ["Mo", "2c", 0.5, 0.5, 0], ["Mo", "4j", 0.5, 0, 0.1234]], "relaxed_in": "r²SCAN", "starting_structure": "a calculated one from the Alexandria database"}, "ground_state": {"method": "r²SCAN", "program": "dft", "energy_above_hull_meV_per_atom": 60, "magnetic_order": "none"}, "notes_on_the_results": {"notes": ["By Löwdin's projections, Nb's d orbitals hold 4.42 electrons, and dxy + dx²−y² − (dxz + dyz)/2 − dz² is −0.04, with z along the axis of Vzz. These counts move charge from anions to cations, so they compare only between sites with like neighbours, and to about 0.03 electron. A positive imbalance makes Vzz more positive, but uneven p orbitals, which aren't counted, often outweigh it.", "At Ti1, Ti2, Mo1 and Mo2, a coarser mesh of k-points may change the gradient by up to a quarter, or by 0.04 × 10²¹ V/m² where it is small.", "Where the asymmetry is near 1, Vzz's sign and axis say little."]}, "run_times": {"this_property": ["r²SCAN single point with electric field gradients, 2 runs (8 atoms): 11 s (1,620 k-points) and 25 s (3,125 k-points) on 16 vCPUs (AMD EPYC).", "r²SCAN single point (8 atoms, 675 k-points): 39 s on 4 vCPUs (AMD EPYC).", "Together these used 12 vCPU-minutes."]}}